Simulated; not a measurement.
{"formula": "ScH2I3", "space_group": "P6_3/mmc", "property": "refractive index and optical absorption", "method": {"name": "r²SCAN+rVV10 by independent particles, moved to HSE06's gap, without excitons, local fields, phonons or spin–orbit coupling", "program": "dft", "known_error": "In our tests on 54 crystals with direct gaps over 1.2 eV, it missed the refractive index measured below the gap by 3% on average, while Abbe numbers were about a quarter too high, and absorption near the edge was often only half the measured."}, "notes": ["Local fields would lower the index and the absorption most for light polarised perpendicular to its chains. If p, d or f levels of I form a band edge, spin–orbit coupling mixes them, which can brighten a weak or forbidden transition, though not one that parity forbids, and can shrink the spread between polarisations.", "The onsets share the error of HSE06's gap. In our tests on 150 semiconductors to which it gave 1 to 4 eV, HSE06 missed the measured gap by 0.3 eV on average, and was up to about 1 eV too narrow in ionic ones.", "The remaining notes are on the crystal's structure and ground state.", "The gap of a halide in r²SCAN+rVV10 is typically 25 to 35% too narrow, by our tests."], "values": {"refractive_index_at_long_wavelengths": 2.02, "electronic_permittivity": 4.06, "refractive_index_at_589_nm": 2.18, "refractive_index_at_589_nm_by_polarisation": {"across c": 2.1, "along c": 2.34}, "birefringence_at_long_wavelengths": 0.137, "birefringence_at_589_nm": 0.239, "abbe_number": null, "onset_of_direct_absorption_at_1_per_μm_eV": 2.54, "onset_above_band_gap_eV": 0.53, "onset_of_direct_absorption_at_10_per_μm_eV": 2.71, "direct_absorption_at_589_nm_per_μm": 0, "efficiency_of_an_ideal_solar_cell_0.5_μm_thick_by_direct_absorption_percent": 8.9}, "structure": {"cell": {"a": 8.108, "c": 6.991}, "sites": [["Sc", "2a", 0, 0, 0], ["H", "4f", "1/3", "2/3", 0.1967], ["I", "6h", 0.8369, 0.6738, 0.25]], "relaxed_in": "r²SCAN+rVV10", "starting_structure": "a calculated one from the Alexandria database"}, "ground_state": {"method": "r²SCAN+rVV10", "program": "dft", "energy_above_hull_meV_per_atom": 50, "magnetic_order": "none"}, "notes_on_the_results": {"notes": ["Every transition is moved up by 0.70 eV, which makes the least direct gap 2.01 eV, as in HSE06. That is also its band gap.", "The transition across r²SCAN+rVV10's least direct gap, at Γ, is forbidden or nearly so: its Kane energy 2|p|²/m is under 0.01 eV. The first transition at that point whose mean Kane energy is 1 eV or more lies 1.72 eV higher.", "Direct absorption that is under 1 per μm, but can still matter in a thick piece, begins at the least direct gap of 2.01 eV.", "Some polarisation reaches 1 per μm at 2.52 eV, and at 2.68 eV all of them do, a spread of 0.16 eV. By axis, it is first reached at 2.52 eV across c and 2.68 eV along c.", "Up to 9 eV, the mean ε₂, smoothed by 0.1 eV, has 5 peaks, of which the lowest in energy and the most prominent are 2.4 at 2.8 eV, 4.4 at 3.8 eV, 4.3 at 4.9 eV and 2.6 at 6.3 eV.", "The mean index rises by 0.3000 from 656 to 486 nm, for an Abbe number of 4.0, which doesn't count, since the crystal absorbs at or near those wavelengths.", "Sunlight (AM1.5G) offers 14.4 mA/cm² above the band gap of 2.01 eV, of which a film 500 nm thick on a mirror, with no reflection at its front, absorbs 5.8. With only the radiative loss of a perfect absorber with that gap, a film's efficiency would be 8.9%."]}, "run_times": {"this_property": ["HSE06 single point with band energies (12 atoms, 4×4×4 k-mesh, bands at 1 k-point): 14 s on 16 vCPUs (AMD EPYC).", "r²SCAN+rVV10 single point with independent-particle optics (12 atoms, 4×4×4 k-mesh, 143 bands, k·p interpolation between the k-points): 98 s on 4 vCPUs (Intel Xeon).", "r²SCAN+rVV10 single point with independent-particle optics (12 atoms, 4×4×4 k-mesh, 1 k-point for the optics, 31 empty bands): 41 s on 4 vCPUs (Intel Xeon).", "Together these used 13 vCPU-minutes."]}}